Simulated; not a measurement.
{"fragment": "CH3CH(CH3)NH", "formula": "C3H8N", "face": "Ni₂Al₃(10-11)", "about": "Part of a network of reactions for the thermal atomic layer deposition of Ni2Al3 on itself. The slab was cut from the crystal at rev-vdW-DF2's lattice (a = 4.023, c = 4.895 Å), and is 8.5 Å thick, with its lowest 56% of atoms held and Al outermost. In rev-vdW-DF2 it had the lowest surface energy of 27 endings of 9 low-index faces that aren't polar, each in its smallest cell, at chemical potentials midway between those of the film's equilibria with its two neighbouring solids. In rev-vdW-DF2's tests of this slab with Cl, CO and an adatom, a finer k-mesh than the energies' moved an energy of adsorption by up to 0.01 eV (0.9%), a wider cell (where the site was the same) by 0.01 eV (0.9%), and more held layers by 0.04 eV (2.9%), where the percentages are of those energies' mean size.", "method": "Plane-wave PAW DFT. rev-vdW-DF2 made the structures and vibrations, from starts that learned potentials proposed, and r²SCAN+rVV10, optB88-vdW and RPBE are single points on those structures. optB88-vdW is close kin to rev-vdW-DF2, so their agreement shows little, and RPBE has no dispersion, so it binds large fragments too weakly. A star marks what is adsorbed. Each fragment is alone in its cell on a clean face, where a film that grows is crowded and rough. Energies are electronic, with no zero-point energy unless they say so. The slab is Al60Ni30, with its lowest 50 atoms held, in a cell of 1.21 nm² by 27.5 Å, with a dipole correction. Its k-mesh is 2×2 shifted for structures and 3×3 for energies, which are extrapolated from a Gaussian smearing of 0.2 eV. Each energy had a search for lower electronic states. rev-vdW-DF2's also tested for a magnet, and the other methods have spin only where it found one. Free molecules and solids were relaxed in rev-vdW-DF2 too, in cells and meshes of their own, and each method has one cutoff for them and the slab. Atoms count as bonded within 1.22 times the sum of their covalent radii plus 0.1 Å, and hollows of different stacking aren't told apart. Wavenumbers are with the slab held still, so by the reduced mass the stretch of a bond to one of its atoms is too low, by up to about half where that atom is much the lighter.", "search": "The learned potential PET-MAD relaxed 112 starts, which were made by docking it at random sites. It then tried 64 changes to the lowest. Another learned potential relaxed 144 more starts. DFT relaxed 3 of the proposed structures.", "known_errors": ["Against 9 binding energies of H, O and small molecules on Ru, Rh and Ir, derived from measurements, the mean absolute error was 0.33 eV (29% of the mean size) in rev-vdW-DF2, 0.49 (43%) in r²SCAN+rVV10, 0.33 (29%) in optB88-vdW and 0.29 (25%) in RPBE. In rev-vdW-DF2, all of them were too strong. RPBE's error is mostly that of NH₃ and two alkanes, which it binds too weakly or not at all. In rev-vdW-DF2, 7 differences between them of over 0.2 eV (0.61 on average) were 25% off, and 100% had the right sign. So rev-vdW-DF2 missed our pass mark (0.2 eV and 25%, with differences under 50% off and 85% right in sign). Trends between faces are barely tested. No measured case had a halogen, a precursor or a large ligand, or was on Mo or a compound.", "A random 75 early fragments were searched again, about three times as hard and from another seed. In rev-vdW-DF2 that found a state over 0.1 eV lower (3% of a mean formation energy) in 6 of them, by at most 0.8 eV. The larger ones among them had had about 50 to 65 starts on PET-MAD, where later ones have 112."], "formation_energy_eV": {"reaction": "3 CH4(g) + NH3(g) → CH3CH(CH3)NH* + 3.5 H2(g)", "rev-vdW-DF2": 0.22, "r²SCAN+rVV10": 0.41, "optB88-vdW": 0.12, "RPBE": 1.38, "range": "1.26 eV, 237% of their mean size (0.29 eV without RPBE)", "signs": "agree"}, "in_rev-vdW-DF2": {"bonded": "N to 2 Al", "bonds_to_the_slab_Å": {"N11–Al(s)": [2.02, 2.02]}, "own_bonds_Å": {"C1–C5": 1.53, "C5–C7": 1.53, "C5–N11": 1.49}, "bader_charge_e": -0.89, "bader_charges_e": {"C1": 0.02, "C5": 0.33, "C7": 0.02, "N11": -1.51}, "work_function_eV": {"clean": 3.87, "with_it": 3.46}, "largest_move_of_a_slab_atom_Å": 0.4, "wavenumbers_cm-1": "51 58 70 190 206 232 237 311 397 506 551 812 817 903 926 938 1054 1120 1141 1247 1303 1336 1349 1369 1425 1432 1445 1449 2856 2922 2926 2986 2990 3004 3009 3274", "poses_and_their_eV_above_it_on_the_structures_mesh": [["N to 2 Al", 0.0], ["N to 2 Al", 0.21], ["N to 2 Al", 0.33]], "structure_Å": "C1 0.00 0.00 3.59; H2 -0.37 0.81 2.94; H3 0.94 0.35 4.05; H4 -0.74 -0.16 4.39; C5 0.23 -1.28 2.80; H6 -0.73 -1.59 2.33; C7 0.71 -2.43 3.69; H8 0.84 -3.35 3.10; H9 1.68 -2.18 4.15; H10 -0.01 -2.63 4.49; N11 1.18 -1.06 1.68; H12 2.09 -0.80 2.08; Al(s) 1.43 -2.41 0.19; Al(s) 0.83 0.26 0.17"}, "run_times": ["a search for a fragment's poses with the learned potential PET-MAD (102 atoms): 789 s on 16 vCPUs (Intel Xeon).", "relaxations with a learned potential, and not DFT (102 atoms): 11 s on one shared H100.", "rev-vdW-DF2 relaxation of a slab, 4 runs (90 to 102 atoms): 31 to 258 s each on 16 vCPUs (AMD EPYC, Intel Xeon).", "rev-vdW-DF2 single point on a slab, with a search for lower electronic states, 3 runs (90 to 102 atoms): 22 to 587 s each on 16 vCPUs (AMD EPYC, Intel Xeon).", "r²SCAN+rVV10 single point on a slab, with a search for lower electronic states, 2 runs (90 to 102 atoms): 209 to 290 s each on 16 vCPUs (Intel Xeon).", "optB88-vdW single point on a slab, with a search for lower electronic states, 2 runs (90 to 102 atoms): 59 to 123 s each on 16 vCPUs (AMD EPYC, Intel Xeon).", "RPBE single point on a slab, with a search for lower electronic states, 2 runs (90 to 102 atoms): 80 to 205 s each on 16 vCPUs (Intel Xeon).", "rev-vdW-DF2 force constants of an adsorbate by finite differences in the DFT code, 2 runs (102 atoms): 1,087 to 1,931 s each on 16 vCPUs (Intel Xeon)."]}